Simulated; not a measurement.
{"formula": "Tl3Cr2PuS6", "space_group": "C2/m", "property": "magnetic ground state among collinear orders", "method": {"name": "r²SCAN", "program": "dft", "known_error": "On compounds of Ce, Yb and the actinides in our tests, it told rightly whether a magnet has a net moment or is an antiferromagnet in 29 of 41, and gave moments to 30 of 43 that have no magnetic order."}, "notes": ["The moments are spins alone, and a site's is that within a sphere whose radius is about 0.4 of its atom's shortest bond.", "A label such as S1 counts that element's sites, in the structure's order.", "The values with spin–orbit coupling rest on a further run, with no atom moved and the spins started along c. All the others leave it out. A small change in an actinide's spin doesn't show that the coupling matters little.", "The polarisation is averaged over about 0.1 eV.", "A partly filled 5f shell has several states in r²SCAN, and a calculation can end in one that is up to 0.1 eV per atom above the lowest, with another gap and another ranking of the magnetic orders.", "The moments on plutonium are the spins alone, without the orbital moment, which opposes the spin and is usually as large or larger. The real moments on plutonium, and their order, may be quite different, or they may vanish. With five 5f electrons plutonium's real moment is about 1 μB at most, and with six it is zero, so a larger spin here doesn't mean a larger real moment.", "r²SCAN can give a metal moments that are too large, or that the real one lacks, and can choose the wrong order."], "caution": "Some of these results are doubtful; see the notes after them.", "values": {"magnetic_order": "ferromagnetic", "kind_of_order_is_decided_in_this_method": true, "net_moment_μB_per_formula_unit": 11.0, "magnetisation_T": 0.47, "site_moments_μB": {"Cr": 2.85, "Pu": 4.65, "S1": -0.08, "S2": -0.08}, "spin_polarisation_at_fermi_level_percent": 100, "whole_band_gap_of_the_insulating_spin_eV": 0.96, "with_spin_orbit": {"sizes_of_spin_moments_μB": {"Cr": 2.87, "Pu": 4.38}, "net_spin_moment_μB_per_formula_unit": 10.82}, "without_it_on_the_same_k_points": {"sizes_of_spin_moments_μB": {"Cr": 2.85, "Pu": 4.65}, "net_spin_moment_μB_per_formula_unit": 11.0}, "list_of_orders": [{"order": "parallel spins", "energy_meV_per_magnetic_atom": 0}, {"order": "spins opposed in none of the Cr–Pu pairs at 3.70 Å, none of the Cr–Cr pairs at 3.73 Å, none at 3.76 Å and all at 7.76 Å", "energy_meV_per_magnetic_atom": 7.1}, {"order": "spins opposed in none of the Cr–Pu pairs at 3.70 Å, none of the Cr–Cr pairs at 3.73 Å, all at 3.76 Å and all at 7.76 Å", "energy_meV_per_magnetic_atom": 15.0}, {"order": "spins opposed in all of the Cr–Pu pairs at 3.70 Å, none of the Cr–Cr pairs at 3.73 Å, none at 3.76 Å and all at 7.76 Å", "energy_meV_per_magnetic_atom": 21}, {"order": "Cr opposed to Pu (spins opposed in all of the Cr–Pu pairs at 3.70 Å, none of the Cr–Cr pairs at 3.73 Å, none at 3.76 Å and none at 7.76 Å)", "energy_meV_per_magnetic_atom": 26}]}, "structure": {"cell": {"a": 6.557, "b": 11.136, "c": 7.764, "beta": 105.89}, "sites": [["Tl", "2a", 0, 0, 0], ["Tl", "4g", 0, 0.3431, 0], ["Cr", "4h", 0, 0.1673, 0.5], ["Pu", "2d", 0, 0.5, 0.5], ["S", "4i", 0.1921, 0, 0.675], ["S", "8j", 0.2484, 0.317, 0.6876]], "relaxed_in": "r²SCAN", "starting_structure": "a calculated one from the Alexandria database"}, "ground_state": {"method": "r²SCAN", "program": "dft", "energy_above_hull_meV_per_atom": 52}, "notes_on_the_results": {"notes": ["By their coarse meshes of k-points, the list's energies can be several meV off.", "This is the lowest state found from 15 collinear starts. The list's distances and energies, per Cr or Pu atom, are from rougher runs with fewer k-points, on the structure relaxed from parallel spins. With the two compared states relaxed and with the full k-points, the best other state lies 6.8 meV per Cr or Pu atom higher. The list leaves out further states, from +18.8 up.", "It is a half-metal, with its gap in the minority spin. r²SCAN puts the filled 5f levels of plutonium too high and the empty ones too low, which can close a gap, and then makes its magnetic order and spin polarisation unreliable.", "The ground state's bands, in r²SCAN, touch or overlap only slightly, and that functional can close a real gap.", "Spin–orbit coupling takes the ground state's density of states at the Fermi level from 0.14 to 0.25 per eV per atom."]}}